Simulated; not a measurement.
{"formula": "InAlP2", "space_group": "P-4m2", "property": "point defect", "of": {"defect": "Al on In's site"}, "method": {"name": "HSE06 supercell at one k-point, with the atoms relaxed from where r²SCAN left them after a search in PBEsol, and corrected for its size, with r²SCAN's changes of energy in a larger supercell of 96 atoms", "program": "VASP 6.6.1, with our DFT code for the band gap and the permittivities, and pydefect 0.10.1 for the correction", "known_error": "This sort of defect wasn't checked systematically, but donors' levels deeper than 0.1 eV were 0.3 eV from measured ones on average, and anion vacancies' 0.5 eV; those tests had no larger supercell and no relaxation in the hybrid."}, "notes": ["An electron that might trap itself beside it wasn't sought. Only the nearest neighbours are listed, so longer bonds may be left out.", "The remaining notes are on the crystal's structure and ground state.", "The gap in r²SCAN is typically 20 to 30% too narrow, by our tests."], "caution": "The crystal's structure or ground state is in some doubt; see the notes after the results.", "values": {"host_band_gap_eV": 2.27, "stable_charges": [0], "transition_levels": []}, "structure": {"cell": {"a": 4.017, "c": 5.693}, "sites": [["In", "1a", 0, 0, 0], ["Al", "1c", 0.5, 0.5, 0.5], ["P", "2g", 0, 0.5, 0.2725]], "relaxed_in": "r²SCAN", "starting_structure": "a calculated one, made by putting other elements into a structure from the Materials Project or the Crystallography Open Database and relaxing it with the learned potential PET-OMat"}, "ground_state": {"method": "r²SCAN", "program": "our DFT code", "energy_above_hull_meV_per_atom": 14, "magnetic_order": "none"}, "notes_on_the_results": {"notes": ["Charges from +2 to −2 were calculated, in a supercell of 48 atoms whose images lie 10.6 Å apart. There, at one mean-value k-point, away from Γ, VASP relaxed 15 defect structures with PBEsol, and then, with r²SCAN, the best at each charge that the defect held. A relaxation stops, often at its first step in the second functional, once it is predicted to gain under 4 meV more in the first or 8 meV in the second, and that gain is counted. One that runs out of steps may have up to 50 meV left. The size correction (after Kumagai and Oba) uses a static permittivity of 10.9.", "VASP then relaxed the perfect cell and two of the defect's structures in HSE06, on the same lattice. The perfect cell's atoms hardly moved. The valence-band top is the perfect cell's highest level, moved by r²SCAN's step from its k-point to the true top, and the gap of 2.3 eV is HSE06's by our DFT code.", "With r²SCAN, VASP also relaxed the states that are stable or nearly so in a larger supercell, of 96 atoms whose images lie 13.9 Å apart, and corrected them likewise. That changed their energies by −0.01 eV at 0. HSE06 wasn't run in that cell, and its energies at those charges are given the same changes.", "The defect is neutral at every Fermi level, with no level found in the gap. No positive state was found to be stable in the gap. No negative state was found to be stable in the gap.", "Counting from the valence-band top, the study from r²SCAN's energies, in the same gap, has no level in the gap.", "At a charge of 0, it has 4 P at 2.40 Å, where In had 4 P at 2.54 Å.", "The defect's own relaxation in HSE06 gained 0.01 eV at +2 and 0.01 eV at 0.", "The remaining notes are on the crystal's structure and ground state.", "Another structure of this formula, one from Alexandria in space group I-42d, lies 14 meV per atom below the crystal."]}, "run_times": {"this_property": ["Our DFT code, r²SCAN single point (4 atoms, 96 k-points): 8 s on 4 vCPUs (Intel Xeon Platinum 8259CL).", "Our DFT code, HSE06 single point with band energies (4 atoms, 108 k-points, bands at 2 k-points): 9 s on 16 vCPUs (AMD EPYC).", "Our DFT code, r²SCAN single point with band energies (4 atoms, 245 k-points, bands at 4 k-points): 7 s on 4 vCPUs (AMD EPYC 7R43).", "Our DFT code, r²SCAN DFPT Γ-point phonons, permittivity and Born charges with their ground state (4 atoms, 150 k-points, 700-point k-mesh for the density and further k-points of its own for the field's response): 51 s on 4 vCPUs (Intel Xeon).", "pydefect, finite-size charge corrections, 16 runs: 1 to 3 s each on 4 vCPUs, summing to 32 s.", "Its runs, timed or not, include those on the perfect crystal, and the semilocal search for the defect's structures."]}}